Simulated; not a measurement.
{"formula": "CaLaSb", "space_group": "I4/mmm", "property": "electric field gradients and quadrupole couplings", "method": {"name": "r²SCAN+rVV10", "program": "dft", "known_error": "These runs use the DFT code's usual PAW data, as the ground state did."}, "notes": ["The gradients are for atoms at rest. Vzz is the tensor's principal value of largest size. A coupling is the size of eQVzz/h, for the isotope's tabulated quadrupole moment Q (Stone, IAEA, INDC(NDS)-0833, 2021).", "Spin–orbit coupling is left out, which can move the gradients at and beside Sb. In our tests it moved some heavy elements' by next to nothing, and Bi's in Bi₂Se₃ by over half.", "The gradients are those of the magnetic state, whose order, uneven filling of the orbitals or slight distortion can give a site a gradient or an asymmetry that the structure's symmetry forbids. Where it makes a site's atoms differ, the largest is given. An NQR line leaves out the hyperfine field of that order, which would split it."], "caution": "Some of these results are doubtful; see the notes after them.", "structure": {"cell": {"a": 4.684, "c": 17.377}, "sites": [["Ca", "4c", 0, 0.5, 0], ["La", "4e", 0, 0, 0.1785], ["Sb", "4e", 0, 0, 0.3678]], "relaxed_in": "r²SCAN+rVV10", "starting_structure": "a calculated one, made by putting other elements into a structure from the Materials Project or the Crystallography Open Database and relaxing it with the learned potential PET-OMat"}, "values": {"sites": {"Ca": {"Vzz_1e21_V_per_m2": 0.93, "asymmetry": 0.9, "isotope": "43Ca", "quadrupole_coupling_size_MHz": 0.914, "highest_NQR_line_MHz": 0.179}, "La": {"Vzz_1e21_V_per_m2": 1.16, "asymmetry": 0.0, "isotope": "139La", "quadrupole_coupling_size_MHz": 5.78, "highest_NQR_line_MHz": 1.24}, "Sb": {"Vzz_1e21_V_per_m2": -0.87, "asymmetry": 0.0, "Vzz_axis": "along c (towards a neighbouring La)", "isotope": "121Sb", "quadrupole_coupling_size_MHz": 11.4, "highest_NQR_line_MHz": 3.42}}}, "ground_state": {"method": "r²SCAN+rVV10", "program": "dft", "energy_above_hull_meV_per_atom": 0, "magnetic_order": "antiferromagnetic"}, "notes_on_the_results": {"notes": ["At Ca and La, a coarser mesh of k-points may change the gradient by up to a quarter, or by 0.04 × 10²¹ V/m² where it is small.", "Where the asymmetry is near 1, Vzz's sign and axis say little.", "The remaining notes are on the crystal's structure and ground state.", "Only some starts reach its moments, and DFT often gives such a metal moments that the real one lacks, so this one's may not be real."]}, "run_times": {"this_property": ["r²SCAN+rVV10 single point with electric field gradients (6 atoms, 2,352 k-points, spin-polarised): 6.4 min on 4 vCPUs (Intel Xeon).", "r²SCAN+rVV10 single point with electric field gradients on a coarser k-mesh as a check (6 atoms, 1,125 k-points, spin-polarised): 2.4 min on 4 vCPUs (Intel Xeon).", "Together these used 35 vCPU-minutes."]}}